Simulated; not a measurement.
{"formula": "Cs2SO4", "space_group": "Pnma", "property": "the optical frequencies, with the atoms that move in each", "method": {"name": "lattice dynamics at Γ, starting from the crystal as relaxed in PBEsol", "program": "our DFT code", "run_in": "PBEsol", "as_run": ["Our DFT code calculated the vibrations at Γ by perturbation theory in PBEsol, for the relaxed crystal."], "in_general": "The harmonic frequencies at the zone centre of the primitive cell are calculated in the ground state's own method and magnetic order, for a metal or an insulator. They leave out the longitudinal shift, anharmonicity and the rest of the zone, so they can't show that a crystal is stable. Against 15 or more crystals' measurements, r²SCAN's and HSE06's highest frequency was typically 2 or 3% off, more if soft. Our DFT code gives the force constants, or VASP the forces on displaced atoms, from which our own scripts take them. The scripts impose the crystal's symmetry and the acoustic sum rule, and find the modes."}, "notes": ["Our DFT code calculated the vibrations at Γ by perturbation theory in PBEsol, for the relaxed crystal."], "values": {"lowest_optical_vibration_at_Γ_in_cm⁻¹": 36, "highest_vibration_at_Γ_without_the_longitudinal_shift_in_cm⁻¹": 1111}, "structure": {"cell": {"a": 8.234, "b": 6.2, "c": 10.876}, "sites": [["Cs", "4c", 0.0121, 0.25, 0.1973], ["Cs", "4c", 0.3285, 0.25, 0.9085], ["S", "4c", 0.2598, 0.25, 0.5825], ["O", "4c", 0.2033, 0.25, 0.4514], ["O", "4c", 0.4405, 0.25, 0.5881], ["O", "8d", 0.195, 0.0531, 0.6451]], "relaxed_in": "PBEsol", "starting_structure": "a measured one from the Crystallography Open Database"}, "notes_on_the_results": {"notes": ["Optical vibrations at Γ in cm⁻¹, each with the element that has the largest share of its kinetic energy: 36 (79% Cs), 41 (88% Cs), 45 (75% Cs), 46 (95% Cs), 46 (99% Cs), 47 (91% Cs), 51 (92% Cs), 53 (98% Cs), 54 (97% Cs), 54 (99% Cs), 55 (81% Cs), 57 (78% Cs), 57 (86% Cs), 59 (98% Cs), 60 (96% Cs), 63 (92% Cs), 65 (92% Cs), 65 (91% Cs), 69 (87% Cs), 78 (83% Cs), 79 (70% O), 80 (84% Cs), 80 (69% O), 92 (60% O), 92 (74% O), 93 (76% O), 97 (63% O), 98 (77% O), 98 (61% O), 101 (53% O), 102 (63% O), 103 (95% O), 104 (86% O), 105 (95% O), 106 (87% O), 111 (92% O), 112 (79% O), 113 (76% O), 114 (61% O), 115 (78% O), 116 (70% O), 117 (83% O), 120 (87% O), 123 (69% O), 134 (65% O), 416 (100% O), 419 (100% O), 419 (100% O), 421 (100% O), 422 (100% O), 423 (100% O), 424 (100% O), 424 (100% O), 573 (77% O), 574 (78% O), 576 (79% O), 576 (78% O), 577 (77% O), 578 (77% O), 578 (78% O), 579 (78% O), 580 (78% O), 581 (80% O), 582 (79% O), 587 (80% O), 938 (100% O), 938 (100% O), 938 (100% O), 938 (100% O), 1053 (55% O), 1059 (54% O), 1061 (55% O), 1061 (55% O), 1061 (54% O), 1062 (54% O), 1063 (54% O), 1078 (55% O), 1090 (55% O), 1094 (54% O), 1106 (55% O), 1111 (54% O). In a polar crystal these are the transverse frequencies.", "Each element's frequency in cm⁻¹, if one of its atoms moved in every primitive cell, all in step, with the other atoms held, as a root mean square over sites and directions: Cs 63, S 776 and O 575. The root mean square of all the frequencies at Γ, with the three acoustic ones as zero, is 525 cm⁻¹."]}, "run_times": {"this_calculation": ["Our DFT code, PBEsol DFPT Γ-point phonons with their ground state (28 atoms, 24 k-points): 3.3 min on 16 vCPUs (AMD EPYC)."]}}